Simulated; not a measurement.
{"formula": "ZnInGaO4", "space_group": "R3m", "property": "Seebeck coefficient against doping and temperature", "of": {"carriers": "electrons"}, "method": {"name": "Boltzmann equation at a constant relaxation time, on HSE06's bands with spin–orbit coupling, as our own script fitted them to its levels and r²SCAN's", "program": "The DFT code and BoltzTraP2 26.3.1", "known_error": "In our only tests with gaps over 1 eV in r²SCAN, on three oxides and TiCoSb, whose gaps reach 2.2 eV, it fell short of all 14 measured coefficients, typically by a third. Our checks add no k-points between the lines that a note describes, so a value can occasionally be off by several times what they show, above all where many bands cross near an edge, as in a supercell."}, "notes": ["Each mass is that of one parabolic band with as many electrons and the same conductivity or Seebeck coefficient.", "The values without an axis are for grains of all orientations side by side.", "While one sign of carrier conducts, the coefficient depends on how the relaxation time changes with energy, and not on its length. The second set of values has scattering in proportion to the density of states, which in doped crystals missed measurements by more, nearly always falling short, and sometimes had the wrong sign.", "The highest power factor is sought among the dopings of 10¹⁷ to 10²¹ per cm³ that give the coefficient the carriers' own sign, and leave the Fermi level within 0.5 eV of the gap.", "Doping only moves the Fermi level in the static crystal's bands, which is crude at 10²¹ per cm³. Phonon drag and polarons are left out, and whether the crystal can be so doped or so heated isn't calculated.", "The remaining notes are on the crystal's structure and ground state.", "The gap of an oxide of Zn, Cd, In or tetravalent Sn in r²SCAN is often half the real one."], "caution": "Some of these results are doubtful; see the notes after them.", "structure": {"cell": {"a": 3.311, "c": 25.763}, "sites": [["Zn", "3a", 0, 0, 0], ["In", "3a", 0, 0, 0.2157], ["Ga", "3a", 0, 0, 0.4316], ["O", "3a", 0, 0, 0.0978], ["O", "3a", 0, 0, 0.3553], ["O", "3a", 0, 0, 0.5074], ["O", "3a", 0, 0, 0.9235]], "relaxed_in": "r²SCAN", "starting_structure": "a calculated one from the Materials Project"}, "values": {"net_doping_per_cm3": [1e+18, 1e+19, 1e+20, 1e+21], "seebeck_coefficient_microvolt_per_K": {"300 K": [-316, -138, -36, null], "600 K": [-405, -215, -71, null], "900 K": [-459, -265, -102, null]}, "seebeck_coefficient_with_scattering_by_density_of_states_microvolt_per_K": {"300 K": [-271, -102, -20, null], "600 K": [-358, -171, -42, null], "900 K": [-409, -217, -64, null]}, "seebeck_coefficient_by_axis_microvolt_per_K": {"a": {"300 K": [-316, -138, -36, null], "600 K": [-406, -215, -71, null], "900 K": [-459, -265, -102, null]}, "c": {"300 K": [-315, -137, -36, null], "600 K": [-405, -214, -70, null], "900 K": [-459, -265, -101, null]}}, "conductivity_over_relaxation_time_1e18_per_ohm_m_s": {"300 K": [0.11, 1.1, 9.9, null], "600 K": [0.11, 1.1, 9.7, null], "900 K": [0.1, 1.0, 9.6, null]}, "conductivity_over_relaxation_time_by_axis_1e18_per_ohm_m_s": {"a": {"300 K": [0.11, 1.1, 9.9, null], "600 K": [0.11, 1.1, 9.8, null], "900 K": [0.1, 1.0, 9.6, null]}, "c": {"300 K": [0.11, 1.1, 9.8, null], "600 K": [0.11, 1.1, 9.7, null], "900 K": [0.1, 1.0, 9.5, null]}}, "fermi_level_above_the_conduction_band_bottom_eV": {"300 K": [-0.03, 0.06, 0.29, null], "600 K": [-0.11, 0.02, 0.29, null], "900 K": [-0.22, -0.03, 0.27, null]}, "conductivity_mass_in_electron_masses": {"300 K": [0.25, 0.26, 0.29, null], "600 K": [0.26, 0.27, 0.29, null], "900 K": [0.27, 0.27, 0.29, null]}, "seebeck_mass_in_electron_masses": {"300 K": [0.25, 0.25, 0.26, null], "600 K": [0.25, 0.25, 0.26, null], "900 K": [0.26, 0.26, 0.26, null]}, "highest_power_factor_over_relaxation_time_1e10_W_per_m_K2_s": {"300 K": 2.1, "600 K": 5.7, "900 K": 10}, "doping_at_that_power_factor_per_cm3": {"300 K": 1e+19, "600 K": 3e+19, "900 K": 6e+19}, "seebeck_coefficient_at_that_power_factor_microvolt_per_K": {"300 K": -130, "600 K": -132, "900 K": -134}, "gap_of_these_bands_eV": 3.0}, "ground_state": {"method": "r²SCAN", "program": "dft", "energy_above_hull_meV_per_atom": 22, "magnetic_order": "none"}, "notes_on_the_results": {"notes": ["The bands are r²SCAN's, corrected by a fit to HSE06's own levels at 50 k-points. Near the edges the fit misses a point that is left out of it by about 2 meV, on average.", "The bands have a gap of 3.00 eV, against a gap of 1.75 eV in r²SCAN with spin–orbit coupling.", "Within 0.3 eV of their bottom, the conduction bands have minima at Γ (one valley).", "The sums count the calculated bands' states within 1.2 eV of the band edges, with BoltzTraP2's limit on the Fermi function's argument (fd._FD_XMAX) set to 60. For the second set, our script finds the mean squared velocity at each energy in bins of 0.005 meV, on up to eight randomly shifted k-meshes.", "BoltzTraP2 interpolated the bands from 750 k-points that symmetry leaves distinct, and misses further points near the edges by about 1 meV. The crystal's lattice planes lie up to 8.6 Å apart, so each k-point near a band edge was put on a line of 16 across the zone, at right angles to those planes. As a check, the sums were repeated with lines of half as many, and with a Fourier series that is smoother from one line to the next, each time with other random shifts. That changes the given tables of Seebeck coefficients and conductivities by 1% or less, with a coefficient's size taken as at least 86 μV/K and at most 500.", "A null Seebeck coefficient at one doping is where the Fermi level would lie over 0.5 eV beyond the gap, which wasn't calculated."]}, "run_times": {"this_property": ["r²SCAN+SOC single point with band energies, 4 runs (7 atoms, 121 k-points): from 17 s (bands at 66 k-points) to 87 s (bands at 213 k-points) on 16 vCPUs, summing to 3.4 min.", "r²SCAN+SOC single point with band energies, 4 runs (7 atoms, 121 k-points): from 21 s (bands at 14 k-points) to 58 s (bands at 45 k-points) on 4 vCPUs, summing to 2.6 min.", "Gaussian-process model of a hybrid's correction to the bands, 3 runs: 1 to 2 s each on 4 vCPUs, summing to 5 s.", "HSE06+SOC single point with band energies, 2 runs (7 atoms, 100 k-points, light settings): 4.0 min (bands at 20 k-points) and 4.7 min (bands at 16 k-points) on 16 vCPUs (AMD EPYC).", "BoltzTraP2, band interpolation and Boltzmann transport, 3 runs (7 atoms, 12 bands): from 43 s (382 irreducible k-points) to 51 s (750 irreducible k-points) on 4 vCPUs (AMD EPYC), summing to 2.3 min.", "BoltzTraP2, band interpolation and search for valleys (7 atoms, 12 bands, 115 irreducible k-points): 13 s on 4 vCPUs (AMD EPYC).", "Together these used 3.5 vCPU-hours."]}}